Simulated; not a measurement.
{"subject": "Segregation of Ru in place of Al to the coincidence interface of Al3Sc(111) with O-terminated α-quartz SiO2(0001)", "series": ["Guests in place of Al at the coincidence interface of Al3Sc(111) with O-terminated α-quartz SiO2(0001), in which the guest changes", "Ru in place of Al at the interfaces of Al3Sc (L12), in which the other material or the faces that meet changes"], "method": "Plane-wave PAW r²SCAN, at a cutoff of 540 eV, with no spin–orbit coupling, zero-point energy or entropy. The periodic cell has 148 sites and one guest for every 0.87 nm² of the interface, 10.0 Å from its images. Its size is fixed, and its second interface, whose atoms are held, is 15.5 Å away across the Al3Sc. The learned potential PET-MAD proposed forms at the interface from 76 starts. r²SCAN relaxed 8 of those forms, mostly the likeliest to be lowest. The perfect crystal, in a cell of 108 sites, was searched likewise. Throughout, the perfect crystal included, the guest replaces one Al atom. It may prefer another sort of site, which isn't compared here. A guest beside a vacancy wasn't tried, and a large one may lie lower there. Nor was it tried on the sites of the SiO2 or inside that, where it may lie lower. Relaxations ran to 0.015 eV/Å, looser than the program's default, on 4 k-points with a Gaussian smearing of 0.25 eV. Each energy is a single point on 27 k-points, at a smearing of 0.15 eV, with a search for lower electronic states, extrapolated to no smearing. In those the program solves a few k-points and interpolates to the rest, which isn't its default, and the search's trials take a coarser mesh. The other cells' meshes are about as dense. The other methods are such single points on r²SCAN's lowest structures, scaled to their own volume of Al3Sc: PBEsol (510 eV, lengths × 0.9961) and RPBE (510 eV, lengths × 1.0128). Neighbours are an element's atoms up to 1.25 times as far as its nearest. A Bader charge is left out where the program warned that the basins are ill-defined. A segregation energy is a form's energy less that of the guest's lowest form in the perfect crystal, so a negative one means that the interface binds it. Whether the guest would dissolve or precipitate isn't tested.", "known_errors": "In our tests on 6 cases at interfaces, twice the area moved the lowest segregation energy by 0.04 eV on average (8% of the mean size, and at most 0.11 eV), and the change in the work of separation by 0.07 eV on average (8% of the mean size, and at most 0.18 eV). Harder searches on other potentials found a form over 0.05 eV lower, in the bulk or at the interface, in none of 20 random cases, and on the faces in 4 of 20. None of those tests had a compound wire or SiO2. ", "lab_check": "Too few measurements could be compared to pass or fail our segregation energies at interfaces. Against the only one, a loosely measured enthalpy at Al's interface with Al₂O₃, r²SCAN bound the guest too weakly, by 57% of the measured size.", "clean_interface": {"method": "r²SCAN", "surface_cells_of_wire_and_partner": [3, 4], "angle_between_their_shortest_lattice_vectors_deg": 30.0, "wire_strain_percent": 0, "partner_principal_strains_percent": [1.7, 1.7], "wire_thickness_A": 15.5, "partner_thickness_A": 10.6, "wire_atoms_in_a_full_layer": 12, "wire_atoms_added_at_the_interface": 8, "wires_outer_layers": [{"atoms": 8, "spacing_from_the_partners_first_layer_A": 1.27}], "pairs_across_the_interface": {"Al-O": {"shortest_A": 1.75, "within_2.24_A": {"pairs_per_nm2": 10.4, "mean_A": 1.86}}, "Al-Si": {"shortest_A": 2.98}, "Sc-O": {"shortest_A": 2.05, "within_2.83_A": {"pairs_per_nm2": 6.9, "mean_A": 2.21}}, "Sc-Si": {"shortest_A": 3.06, "within_3.37_A": {"pairs_per_nm2": 2.3, "mean_A": 3.07}}}, "parted_face": "The faces keep the interface's own arrangement or number of atoms, so they aren't both perfect.", "work_of_parting_one_layer_within_the_wire_J_m2": 2.08, "bonds_that_the_partners_bare_face_formed_A": {"O-O": [1.46, 1.61, 1.62]}, "partner": "Every layer of it has distorted, by 0.23 to 0.9 Å.", "found_by": "learned potentials' searches over translations and the number of the wire's formula units, with the lowest forms relaxed in r²SCAN. The orientation and termination were chosen, and the interface was kept sharp."}, "in_the_perfect_crystal": [{"form": "in place of Al", "r²SCAN": {"site_without_the_guest": {"neighbours": "4 Sc at a mean 2.89 Å and 8 Al at a mean 2.89 Å", "Voronoi_volume_A3": 17.1}, "guest_to_neighbours_A": {"Al": [2.76, 2.76, 2.76, 2.76, 2.76, 2.76, 2.76, 2.76], "Sc": [2.93, 2.93, 2.93, 2.93]}, "guest_Voronoi_volume_A3": 15.7, "largest_move_of_the_host_A": 0.13, "guest_Bader_charge_e": -2.48}}], "at_the_interface": [{"form": "off its site, 1.8 Å from the plane, with one Al site left empty 3.3 Å away", "such_places_per_nm2": 1.15, "r²SCAN": {"site_without_the_guest": {"neighbours": "1 O at a mean 1.89 Å and 3 Al at a mean 2.69 Å", "Voronoi_volume_A3": 19.0}, "guest_off_that_site_A": 3.34, "guest_to_neighbours_A": {"Al": [2.34, 2.38, 2.39, 2.49, 2.49, 2.5]}, "guest_Voronoi_volume_A3": 15.3, "largest_move_of_the_host_A": 0.91, "segregation_energy_eV": -0.54}}, {"form": "in place of Al, 2.9 Å from the plane", "such_places_per_nm2": 1.15, "r²SCAN": {"site_without_the_guest": {"neighbours": "8 Al at a mean 2.90 Å and 3 Sc at a mean 2.96 Å", "Voronoi_volume_A3": 18.4}, "guest_to_neighbours_A": {"Al": [2.46, 2.65, 2.67, 2.69, 2.73, 2.79, 2.84, 2.92], "Sc": [2.83, 3.08, 3.13]}, "guest_Voronoi_volume_A3": 15.8, "largest_move_of_the_host_A": 0.33, "guest_Bader_charge_e": -3.07, "segregation_energy_eV": -0.29}}, {"form": "in place of Al, 3.1 Å from the plane", "such_places_per_nm2": 1.15, "r²SCAN": {"site_without_the_guest": {"neighbours": "8 Al at a mean 2.85 Å and 3 Sc at a mean 2.90 Å", "Voronoi_volume_A3": 17.4}, "guest_off_that_site_A": 0.32, "guest_to_neighbours_A": {"Al": [2.37, 2.51, 2.73, 2.75, 2.75, 2.76, 2.77, 2.82], "Sc": [2.88, 2.91, 3.2]}, "guest_Voronoi_volume_A3": 15.1, "largest_move_of_the_host_A": 0.53, "guest_Bader_charge_e": -3.15, "segregation_energy_eV": -0.1}}, {"form": "in place of Al, 2.8 Å from the plane", "such_places_per_nm2": 1.15, "r²SCAN": {"site_without_the_guest": {"neighbours": "8 Al at a mean 2.94 Å and 3 Sc at a mean 2.94 Å", "Voronoi_volume_A3": 19.2}, "guest_to_neighbours_A": {"Al": [2.56, 2.58, 2.66, 2.74, 2.8, 2.8, 2.83, 2.97], "Sc": [2.93, 2.95, 3.06]}, "guest_Voronoi_volume_A3": 16.0, "largest_move_of_the_host_A": 0.65, "segregation_energy_eV": -0.09}}, {"form": "in place of Al, 3.0 Å from the plane", "such_places_per_nm2": 1.15, "r²SCAN": {"site_without_the_guest": {"neighbours": "6 Al at a mean 2.87 Å and 4 Sc at a mean 2.90 Å", "Voronoi_volume_A3": 18.5}, "guest_to_neighbours_A": {"Sc": [2.54, 2.83, 2.87, 3.03], "Al": [2.64, 2.68, 2.75, 2.76, 2.77, 2.82]}, "guest_Voronoi_volume_A3": 16.1, "largest_move_of_the_host_A": 0.37, "segregation_energy_eV": -0.04}}, {"form": "in place of Al, 3.1 Å from the plane", "such_places_per_nm2": 1.15, "r²SCAN": {"site_without_the_guest": {"neighbours": "8 Al at a mean 2.91 Å, 4 Sc at a mean 2.88 Å and 4 O at a mean 4.44 Å", "Voronoi_volume_A3": 17.2}, "guest_off_that_site_A": 0.54, "guest_to_neighbours_A": {"Al": [2.45, 2.48, 2.72, 2.74, 2.8], "Sc": [2.61, 3.0, 3.0, 3.22]}, "guest_Voronoi_volume_A3": 16.2, "largest_move_of_the_host_A": 0.32, "segregation_energy_eV": 0.02}}, {"form": "in place of Al, 2.9 Å from the plane (the roomiest site)", "such_places_per_nm2": 1.15, "r²SCAN": {"site_without_the_guest": {"neighbours": "6 Al at a mean 2.95 Å and 4 Sc at a mean 2.92 Å", "Voronoi_volume_A3": 20.9}, "guest_to_neighbours_A": {"Al": [2.7, 2.73, 2.74, 2.75, 2.8, 2.84], "Sc": [2.72, 2.85, 2.89, 2.93]}, "guest_Voronoi_volume_A3": 17.9, "largest_move_of_the_host_A": 0.37, "guest_Bader_charge_e": -2.43, "segregation_energy_eV": 0.6}}, {"form": "in place of Al, 1.9 Å from the plane (the tightest site)", "such_places_per_nm2": 1.15, "r²SCAN": {"site_without_the_guest": {"neighbours": "2 O at a mean 1.86 Å", "Voronoi_volume_A3": 15.4}, "guest_off_that_site_A": 1.43, "guest_to_neighbours_A": {"Al": [2.36, 2.37, 2.37, 2.38, 2.72], "Sc": [2.76, 3.43], "O": [2.96, 3.1]}, "guest_Voronoi_volume_A3": 15.4, "largest_move_of_the_host_A": 0.61, "segregation_energy_eV": 0.64}}], "lowest_form": {"segregation_energy_eV": {"r²SCAN": -0.54, "PBEsol": -0.21, "RPBE": -0.45}, "agreement": "The methods agree on the sign. In r²SCAN, PBEsol and RPBE the interface binds the guest. They span 0.33 eV, or 61% of the largest."}, "cohesion": {"method": "The cell is parted between its two materials by 13 Å of vacuum, with a dipole correction, and relaxed. The change in the work of separation is the guest's energy on the faces less that in its lowest form at the interface (Rice and Wang's measure), so a positive one strengthens it and a negative one embrittles it. This is ideal brittle parting, with no plasticity, and it matters only as far as the guest gathers there. r²SCAN relaxed 4 of the potential's forms on the faces. The two materials stay joined at the cell's second interface.", "lab_check": "This sort missed its lab check, of the sign of a guest's effect on adhesion. With the guest in the lowest form that counted on either face, r²SCAN (in some cases r²SCAN+rVV10) had the right sign in 12 of 13 cases where it lowers a measured adhesion, and in 6 of 11 where it raises one (3 of 11 before we found values on oxides' faces unsound, and stopped counting them). With the guest kept on the wire's face those were 9 of 13 and 9 of 11. Most of the measurements are loose, and a bare face can be far more reactive than a real one.", "doubts": ["The bare oxygen-rich face is far more reactive than a real one, and the lowest way of pairing its oxygens wasn't searched for.", "Some of these results are doubtful; see the notes after them."], "with_the_guest_on_the_face_of_the_wire": {"form": "in place of Al, 2.4 Å beneath the outermost plane of the face of Al3Sc", "r²SCAN": {"site_without_the_guest": {"neighbours": "8 Al at a mean 2.87 Å and 3 Sc at a mean 2.96 Å", "Voronoi_volume_A3": 18.5}, "guest_to_neighbours_A": {"Al": [2.59, 2.62, 2.66, 2.73, 2.75, 2.76, 2.78, 2.78], "Sc": [2.85, 2.93, 3.13]}, "guest_Voronoi_volume_A3": 15.9, "largest_move_of_the_host_A": 0.31, "guest_Bader_charge_e": -2.81, "change_in_work_function_eV": -0.09, "segregation_energy_eV": 0.05}, "change_in_work_of_separation_eV_per_guest": {"r²SCAN": 0.59, "PBEsol": 0.26, "RPBE": 0.57}, "at_this_coverage": {"r²SCAN": {"J_m2": 0.11, "percent_of_the_clean_work": 1.8}}, "agreement": "The methods agree on the sign. In r²SCAN, PBEsol and RPBE it raises the work of this parting, which may not be the easiest. They span 0.33 eV, or 56% of the largest."}, "with_the_guest_on_the_face_of_the_other_material": "No value is given. That parting may be the easier one.", "notes_on_the_results": {"doubts": ["In r²SCAN, PBEsol and RPBE, on the faces, the cell without the guest is magnetic, and the guest can change its moments.", "The clean Al3Sc parts more easily within itself, so this isn't where the joint would break, and its own atoms may also gain by staying on the other face.", "So its faces are metastable, and the value of a guest that disturbs them is unsure by up to about 3.8 eV."]}}, "structure": {"about": "The lowest form at the interface, relaxed in r²SCAN, in Å, from the guest outwards. The interface is normal to z.", "cell": [[8.669, 5.005, 0.0], [-8.669, 5.005, 0.0], [-0.989, 0.614, 26.076]], "atoms": "Ru 0.00 0.00 0.00; Al -0.15 1.84 -1.43; Al -1.76 -1.03 -1.22; Al 1.95 -1.25 -0.58; Al 0.54 2.05 1.30; Al -1.86 0.86 1.41; Al 0.07 -2.05 1.42; Sc 2.70 1.49 -1.17; O -0.86 2.27 2.52; Sc -0.08 -3.32 -1.28; Sc -2.94 1.53 -1.35; O -1.51 -2.32 2.33; O 1.18 -2.30 2.76; O -2.70 0.01 2.72; O 2.07 2.49 2.21; Al 1.29 0.75 -3.63; Al -0.17 -1.71 -3.65; Si -1.89 -1.17 3.45; Al -1.60 0.76 -3.71; O 1.89 0.37 3.79; O -0.59 -0.56 4.17; Al 1.31 4.09 -1.34; Si 2.91 1.50 3.24; Al 4.42 -0.89 -1.18; Al -4.50 -1.01 -1.14; Sc 2.73 -1.75 -3.57; Al -4.38 1.94 0.81; Si 0.72 0.04 4.87; Sc -0.15 3.28 -3.76; O 4.22 0.98 2.49; Si -1.51 3.60 3.25; Sc -3.05 -1.73 -3.68; Si 2.32 -3.26 3.27; Al 4.16 0.75 -3.62; Al 2.74 3.25 -3.63; O -2.74 -2.05 4.48; Al 1.29 -4.24 -3.67; O -2.94 3.18 3.85; O 0.32 1.45 5.60; Al -4.50 0.74 -3.67; O -5.42 1.18 2.05; Al 5.62 1.56 -1.35; Sc -0.16 -0.09 -6.03; O 3.27 -2.58 4.38; O 3.33 2.41 4.52; O 1.22 -1.04 5.97; Al -5.88 1.37 -1.35; Sc 5.87 1.29 1.52; O -0.65 4.34 4.41; Sc -6.18 -0.66 1.30; Al 2.73 -0.10 -5.99; Al 1.30 2.39 -6.01; Al 1.28 -2.59 -6.00; Al -1.61 2.41 -6.06; Al -1.60 -2.59 -6.02; Al -3.05 -0.09 -6.04; O 0.43 -3.60 5.88; Al 5.62 -1.74 -3.67; Si -4.06 -2.15 5.38; Si 4.64 -2.07 5.02; Si 0.82 2.52 6.69; O -3.49 1.83 6.08; O 4.34 -0.67 5.77; Si 0.80 -2.33 6.84; Al 7.10 -0.84 -1.37; O 7.01 -0.30 2.05; O 1.28 3.93 6.06; O -4.37 -0.68 5.96; Al 4.17 2.40 -6.01; O -2.24 -0.05 7.38; Al 4.17 -2.60 -5.99; Si -3.69 0.44 6.89; O -6.94 0.33 3.85; O 2.11 1.90 7.43; Al 7.06 0.77 -3.65; O -0.49 -1.97 7.74; Sc 5.62 -0.09 -6.02; O -0.36 2.84 7.76; O 4.98 1.78 6.52; Sc -5.94 -0.11 -6.01; Al 8.45 -0.09 0.84; Al 1.25 -0.94 -8.37; O 2.04 -2.67 7.83; Si 4.92 0.23 6.98; Al -0.18 1.55 -8.40; Al -1.63 -0.95 -8.41; Si -1.53 -1.00 8.49; Sc 2.71 1.53 -8.36; Sc -0.17 -3.44 -8.39; Sc -3.06 1.57 -8.39; O 3.94 0.20 8.27; Si 2.85 1.32 8.72; Al 4.16 -0.94 -8.33; Si -1.43 3.83 8.44; Al 1.26 4.05 -8.37; O -4.69 0.61 8.13; Al 2.72 -3.46 -8.32; Si -8.00 0.03 5.06; Al -4.50 -0.97 -8.37; O -0.81 0.00 9.55; O 6.38 -0.36 7.34; O -2.64 -1.89 9.24; O 1.75 0.60 9.66; O -2.40 2.86 9.28; Al 5.61 1.57 -8.41; Al 8.50 -0.08 -6.05; Si 0.36 0.64 10.43; O 3.51 2.52 9.55; O -0.70 4.97 9.31; Si -5.78 1.48 8.92; Al -1.64 0.70 -10.76; Al -0.16 -1.75 -10.77; Al 1.32 0.69 -10.84; Al 7.05 -0.93 -8.41; O 0.08 -2.79 10.71; Sc 2.68 -1.84 -10.61; Si -3.88 -1.86 10.29; Si 0.33 -4.31 10.31; Sc -0.18 3.14 -10.82; O -0.11 2.00 11.17; O -4.93 2.43 9.94; Si -3.45 2.74 10.49; Al 2.71 3.21 -10.62; Sc -3.08 -1.75 -10.87; Al 4.18 0.68 -10.69; O -4.16 -0.38 10.80; Al -4.54 0.73 -10.64; Al 1.25 -4.33 -10.69; O 0.54 -0.31 11.79; O -6.82 0.53 9.73; O -2.93 1.68 11.72; Al 5.56 -1.78 -10.78; O -3.48 -2.83 11.54; Al 0.20 -2.09 12.37; O 5.31 -0.94 11.43; O 0.19 4.82 11.74; Al 7.01 0.73 -10.76; Al 0.30 3.06 12.59; Sc -1.25 0.56 12.91; Al -4.15 0.30 12.45; Al 2.81 -0.27 -12.95; Al -2.46 -2.07 12.95; Sc 4.61 0.52 12.82; Al 3.84 2.26 -12.91; Al -2.75 3.09 13.03; Al 4.00 -2.75 -12.93; Sc -5.92 -0.18 -12.90; Al 8.59 -0.05 -12.90"}, "run_times": ["relaxations with the learned potential PET-MAD, which propose the guest's sites, 3 runs (108 to 148 atoms): 114 to 605 s each on 16 vCPUs (AMD EPYC, Intel Xeon).", "r²SCAN relaxation, 15 runs (108 to 148 atoms): 58 to 1,341 s each on 8 vCPUs (AMD EPYC, AMD EPYC 9755, Intel Xeon).", "r²SCAN single point, with a search for lower electronic states, in the DFT code, 2 runs (108 atoms): 312 to 1,029 s each on 8 vCPUs (AMD EPYC, Intel Xeon).", "PBEsol stresses of the perfect crystal, for its lattice, in the DFT code (4 atoms): 5 s on 16 vCPUs (AMD EPYC).", "PBEsol single point, with a search for lower electronic states, in the DFT code, 2 runs (108 atoms): 146 to 148 s each on 8 vCPUs (AMD EPYC, Intel Xeon).", "RPBE stresses of the perfect crystal, for its lattice, in the DFT code (4 atoms): 5 s on 16 vCPUs (AMD EPYC).", "RPBE single point, with a search for lower electronic states, in the DFT code, 2 runs (108 atoms): 171 to 341 s each on 8 vCPUs (AMD EPYC, Intel Xeon).", "r²SCAN single point, with a search for lower electronic states, in the DFT code, 2 runs (148 atoms): 32 to 56 s each on one H200.", "r²SCAN single point, with a search for lower electronic states, in the DFT code, 8 runs (148 atoms): 309 to 1,487 s each on 16 vCPUs (AMD EPYC, Intel Xeon, Intel Xeon 6975P-C).", "PBEsol single point, with a search for lower electronic states, in the DFT code (148 atoms): 264 s on 16 vCPUs (Intel Xeon 6975P-C).", "PBEsol single point, with a search for lower electronic states, in the DFT code, 2 runs (148 atoms): 16 to 32 s each on one H200.", "RPBE single point, with a search for lower electronic states, in the DFT code (148 atoms): 763 s on 16 vCPUs (Intel Xeon).", "RPBE single point, with a search for lower electronic states, in the DFT code, 2 runs (148 atoms): 18 to 41 s each on one H200.", "r²SCAN relaxation (148 atoms): 34 s on one H200.", "r²SCAN relaxation, 6 runs (148 atoms): 507 to 783 s each on 16 vCPUs (AMD EPYC, Intel Xeon).", "r²SCAN single point, with a search for lower electronic states, in the DFT code, 2 runs (148 atoms): 67 to 133 s each on one H100.", "PBEsol single point, with a search for lower electronic states, in the DFT code, 2 runs (148 atoms): 37 to 41 s each on one H100.", "RPBE single point, with a search for lower electronic states, in the DFT code, 2 runs (148 atoms): 41 s each on one H100."]}